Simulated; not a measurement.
{"formula": "BaSn2O3", "space_group": "Pnna", "property": "orbital make-up of the electronic states", "method": {"name": "r²SCAN, with Löwdin's projections of the states", "program": "our DFT code", "known_error": "In our tests on 61 crystals, our DFT code and VASP agreed within 0.05 eV on a centre and 1 point on a share nine times in ten, but another choice of orbitals often changes a share by 10 to 60% of itself, and typically moves a centre by 0.1 eV, or by 0.3 for an early metal's d and 0.7 for a metal's p."}, "notes": ["Our DFT code projects the states on free atoms' orbitals, made orthogonal by Löwdin's method, and our own script averages over energy, so counts and shares are approximate.", "A shell's centre is the mean energy of the middle 80% of its filled states, over all its element's atoms, and its marks are the means around their 10% and 90% points. Its count includes its share of the bonds, so a formally empty shell has one too.", "What a shell has below the lowest energy that is counted, as in the 2s bands of N, O and F, is left out, so its count can be short.", "Energies are from the valence-band top, and states are counted down to −12 eV, or −17 for Ba 5p and Sn 5s. A shell may have gaps between its marks, so its centre is a mean and needn't be a level. Weight in a distant band can pull a mark far out, and the centre too.", "The shares of the highest filled and the lowest empty state are means over any states that are degenerate with them. Those within 0.3 eV can differ, since a flatter band nearby can outweigh that state.", "The rest of the states lies in shells that aren't named, such as most elements' outer s, or in no orbital, as between the atoms. Most metals' empty p shells aren't projected on, so their neighbours' counts and shares take in part of that weight.", "The empty d shell of Ba is projected on for the shares, and not for the counts.", "The d shell of Ba is wide enough to take in part of the neighbours' states, so its weight in the filled states can be too high.", "These states are calculated without spin–orbit coupling, which would split Ba 5p and Sn 5p.", "The remaining notes are on the crystal's structure and ground state.", "The gap in r²SCAN is typically 20 to 30% too narrow, by our tests."], "caution": "The crystal's structure or ground state is in some doubt; see the notes after the results.", "structure": {"cell": {"a": 11.06, "b": 8.102, "c": 5.609}, "sites": [["Ba", "4d", 0.2363, 0.25, 0.25], ["Sn", "8e", 0.0738, 0.0062, 0.744], ["O", "4d", 0.6259, 0.25, 0.25], ["O", "8e", 0.1045, 0.5218, 0.1219]], "relaxed_in": "r²SCAN", "starting_structure": "a calculated one from the Open Quantum Materials Database"}, "values": {"filled_shells": {"Ba 5p": {"electrons_per_atom": 5.9, "centre_eV": -12.64, "lower_mark_eV": -12.9, "upper_mark_eV": -12.1}, "Sn 5s": {"electrons_per_atom": 1.4, "centre_eV": -5.41, "lower_mark_eV": -8.3, "upper_mark_eV": -1.1}, "Sn 5p": {"electrons_per_atom": 1.4, "centre_eV": -3.46, "lower_mark_eV": -5.6, "upper_mark_eV": -1.0}, "O 2p": {"electrons_per_atom": 5.1, "centre_eV": -3.66, "lower_mark_eV": -6.4, "upper_mark_eV": -2.3}}, "shares_within_0.3_eV_of_the_valence_band_top_percent": {"Sn 5p": 31, "Sn 5s": 31, "O 2p": 30, "Ba 5d": 5, "the rest": 3}, "shares_within_0.3_eV_of_the_conduction_band_bottom_percent": {"Sn 5p": 67, "O 2p": 10, "Ba 5d": 10, "Sn 5s": 1, "the rest": 12}, "shares_of_the_highest_filled_state_percent": {"Sn 5s": 34, "Sn 5p": 30, "O 2p": 29, "Ba 5d": 4, "the rest": 3}, "shares_of_the_lowest_empty_state_percent": {"Sn 5p": 66, "Ba 5d": 12, "O 2p": 9, "Sn 5s": 1, "the rest": 12}}, "ground_state": {"method": "r²SCAN", "program": "our DFT code", "energy_above_hull_meV_per_atom": 101, "magnetic_order": "none"}, "notes_on_the_results": {"notes": ["The highest energy at which Ba 5p holds most of the states is −12.41 eV, and the next band begins 3.70 eV above that.", "The remaining notes are on the crystal's structure and ground state.", "Another structure of this formula, one from OQMD in space group C2/c, lies 17 meV per atom below the crystal."]}, "run_times": {"this_property": ["Our DFT code, r²SCAN single point with density of states, 2 runs (24 atoms, 45 k-points, 350-point k-mesh for the density of states): 39 to 55 s each on 16 vCPUs (AMD EPYC).", "Of these, the runs added for the analysis of the shells (methods run: r²SCAN) used 15 vCPU-minutes.", "Of these, the runs added for the analysis of the band edges (methods run: r²SCAN) used 10 vCPU-minutes.", "A calculation may also rest on runs that weren't added for it."]}}